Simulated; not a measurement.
{"formula": "CaAg2ZrF8", "space_group": "I-4", "property": "Pockels effect", "method": {"name": "r²SCAN perturbation theory for χ⁽²⁾, the Raman tensors, the Born charges and the vibrations at Γ, in a clamped cell at 0 K and at low optical frequency", "program": "The DFT code, with our own scripts for combining those by Veithen, Gonze and Ghosez's formula", "known_error": "The error of these figures isn't known, since our tests against measurement counted no such run."}, "notes": ["The remaining notes are on the crystal's structure and ground state.", "r²SCAN puts Cu's and Ag's filled d levels too high, so such a compound's gap is typically 1 to 2 eV too narrow, and can close."], "caution": "Some of these results are doubtful; see the notes after them.", "values": {"largest_r_pm_per_V": null, "largest_n3r_pm_per_V": null, "largest_n3r_over_the_permittivity_along_the_field_pm_per_V": null}, "structure": {"cell": {"a": 5.786, "c": 10.051}, "sites": [["Ag", "2a", 0, 0, 0], ["Ag", "2c", 0, 0.5, 0.25], ["Ca", "2b", 0, 0, 0.5], ["Zr", "2d", 0, 0.5, 0.75], ["F", "8g", 0.1566, 0.3341, 0.9172], ["F", "8g", 0.1869, 0.2121, 0.679]], "relaxed_in": "r²SCAN", "starting_structure": "a calculated one, made by putting other elements into a structure from the Materials Project or the Crystallography Open Database and relaxing it with the learned potential PET-OMat"}, "ground_state": {"method": "r²SCAN", "program": "dft", "energy_above_hull_meV_per_atom": 36, "magnetic_order": "none"}, "notes_on_the_results": {"notes": ["This run failed a check, so its figures are only in these notes, as calculated, and aren't given as values. The polar vibrations' springs are so weak, above all that of the one at 21 cm⁻¹, that an error of 0.06 eV/Å² in the force constants could change the result by more than a quarter. That vibration's kinetic energy is 90% Ag.", "The electrons' response keeps r²SCAN's own gap, which is about 2.9 eV on its k-mesh, though a mesh can miss the band edges. The cell is clamped, as above its acoustic resonances, so the part that a piezoelectric strain adds is left out.", "r in pm/V, with its electrons' and its ions' parts in brackets, and x, y and z along a, b and c: r₁₃ = −1.31 (+0.31, −1.62), r₅₁ = +0.95 (+0.32, +0.63), r₆₃ = −0.82 (+0.02, −0.84), r₄₁ = +0.32 (+0.02, +0.30), and symmetry gives the rest.", "The largest coefficient for any polarisation of the light and direction of the field is 1.54 pm/V, for light polarised at θ = 90° from z and φ = 16° from x, and a field along c. The clamped permittivity along that field is 19.2.", "Of that coefficient, taken as positive, the electrons give −0.28 pm/V and the ions +1.82. The ions' largest parts come from the vibrations at 21 cm⁻¹ (+0.92 pm/V, with its kinetic energy 90% on Ag), 36 cm⁻¹ (+0.60 pm/V, with 61% on Ag and 28% on F) and 276 cm⁻¹ (+0.26 pm/V, with 85% on F and 13% on Zr). An assumed error of 0.06 eV/Å² in the force constants could change the largest r by about 0.58 pm/V.", "The electrons' refractive index n at low frequency is 1.637 for light polarised across c and 1.614 along it. A field E changes the refractive index n by −n³rE/2.", "The product n³r reaches 6.76 pm/V, for about the same light and field as r.", "The ratio of n³r to the clamped permittivity along the field reaches 0.43 pm/V, for light polarised at θ = 55° from z and φ = 16° from x, and a field at θ = 65° from z and φ = −177° from x. There n is 1.629, the clamped permittivity is 13.0, and r is 1.29 pm/V, of which the electrons give +0.19 pm/V and the ions +1.10. The ions' largest parts come from the vibrations at 56 cm⁻¹ (+0.83 pm/V, with its kinetic energy 73% on F and 23% on Ag) and 21 cm⁻¹ (+0.26 pm/V, with 90% on Ag). An assumed error of 0.06 eV/Å² in the force constants could change the r in the largest n³r over the permittivity by about 0.36 pm/V.", "The remaining notes are on the crystal's structure and ground state.", "In a separate calculation of its elastic constants at 0 K, a strain lowered the structure's energy, so it came out mechanically unstable. These values are for it undistorted."]}, "run_times": {"this_property": ["r²SCAN DFPT Raman tensors and χ⁽²⁾ with their ground state (12 atoms, 4×4×4 k-mesh, further k-points of its own for the field's response): 1.8 min on 16 vCPUs (Intel Xeon).", "r²SCAN DFPT Γ-point phonons, permittivity and Born charges with their ground state (12 atoms, 5×5×5 k-mesh, further k-points of its own for the field's response): 41 s on 16 vCPUs (Intel Xeon).", "Together these used 40 vCPU-minutes."]}}